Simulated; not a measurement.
{"formula": "Hf3N4", "space_group": "C2/m", "property": "lattice thermal conductivity", "of": {"temperature_K": 600}, "method": {"name": "the phonons' Boltzmann equation with three-phonon, four-phonon and isotope scattering, and wave-like tunnelling between branches, on forces from r²SCAN", "program": "The DFT code, phono3py 4.13 and FourPhonon 1.3, with our own scripts for the force constants", "known_error": "In our test of r²SCAN near 300 K on 44 crystals that are bonded in three dimensions, it lay typically 13% above single crystals' measured values and 50% above polycrystals', and one in ten was off by a factor of 2."}, "notes": ["The conductivity is a mean over directions, for the perfect lattice as it is at 0 K, whether or not that survives to this temperature.", "The force constants were fitted to the forces in 206 randomly displaced supercells, with Born charges found by perturbation theory with r²SCAN.", "The strongest bonds set the cubic forces' share, which says little of a loosely held atom.", "The carriers' medians are weighted by the heat that each mode carries, and that of the free path needn't be the product of the other two. These medians follow whichever modes still carry the heat, so more scattering can raise them.", "Branches are counted from the lowest at each wavevector.", "The phonons' mesh has 1,530 wavevectors, and a listed mode's share of the heat is that of all its equivalent wavevectors together. The modes nearest Γ also stand for the longer waves that the mesh misses, so their shares, and those of the lowest frequencies, depend on the mesh.", "Tunnelling between branches is in the conductivity, and is left out of the shares of the heat and of the medians.", "The grains' walls are taken to scatter every phonon. The values by axis within one grain have the bulk crystal's tunnelling.", "An element's sites are numbered in the order in which the structure lists them.", "Wavevectors q are in the reciprocal axes of the conventional cell.", "The values leave out spin–orbit coupling.", "The remaining notes are on the crystal's structure and ground state.", "The gap in r²SCAN is typically 20 to 30% too narrow, by our tests."], "values": {"conductivity_W_per_m_K": 6.0, "conductivity_by_axis_W_per_m_K": {"a": 4.8, "b": 8.0, "c": 5.4}, "isotopically_pure_conductivity_W_per_m_K": 6.1, "conductivity_in_100_nm_grains_W_per_m_K": 4.6, "conductivity_by_axis_within_one_100_nm_grain_W_per_m_K": {"a": 3.5, "b": 6.4, "c": 4.0}, "frequency_below_which_heat_is_carried_in_100_nm_grains_cm-1": {"50%": 106, "90%": 365}, "percent_of_heat_by_the_lowest_three_branches_in_100_nm_grains": 51, "lattice_thermal_diffusivity_mm2_per_s": 2.1, "isochoric_heat_capacity_MJ_per_m3_K": 2.91, "heat_carriers": {"median_free_path_nm": 13, "median_speed_km_per_s": 2.9, "median_lifetime_ps": 5.1, "percent_of_heat_capacity_that_carries_half_the_heat": 1.7}, "frequency_below_which_heat_is_carried_cm-1": {"50%": 80, "90%": 234}, "percent_of_heat_by_frequency_cm-1": {"0 to 50": 29, "50 to 100": 30, "100 to 150": 16, "150 to 200": 11, "200 to 250": 5, "250 to 300": 0, "300 to 350": 1, "350 to 400": 2, "400 to 450": 2, "over 450": 5}, "percent_of_heat_by_branch": {"1": 14, "2": 25, "3": 22, "4": 6, "5": 3, "6": 8, "7 to 21": 21}, "modes_that_carry_the_most_heat": [{"branch": 3, "at": "q = (1/5, 0, 0)", "equivalent_wavevectors": 2, "frequency_cm-1": 37, "speed_km_per_s": 5.6, "lifetime_ps": 48, "percent_of_heat": 2.9}, {"branch": 2, "at": "q = (0, 1/17, 0)", "equivalent_wavevectors": 2, "frequency_cm-1": 21, "speed_km_per_s": 3.4, "lifetime_ps": 110, "percent_of_heat": 2.5}, {"branch": 3, "at": "q = (0, 0, 1/9)", "equivalent_wavevectors": 2, "frequency_cm-1": 42, "speed_km_per_s": 6.0, "lifetime_ps": 31, "percent_of_heat": 2.3}, {"branch": 3, "at": "q = (0, 1/17, 1/9)", "equivalent_wavevectors": 4, "frequency_cm-1": 54, "speed_km_per_s": 5.8, "lifetime_ps": 16, "percent_of_heat": 1.8}, {"branch": 3, "at": "q = (1/5, 0, −1/9)", "equivalent_wavevectors": 2, "frequency_cm-1": 49, "speed_km_per_s": 5.9, "lifetime_ps": 24, "percent_of_heat": 1.7}, {"branch": 3, "at": "q = (0, 1/17, 0)", "equivalent_wavevectors": 2, "frequency_cm-1": 40, "speed_km_per_s": 6.4, "lifetime_ps": 20, "percent_of_heat": 1.5}, {"branch": 2, "at": "q = (1/5, 1/17, 0)", "equivalent_wavevectors": 4, "frequency_cm-1": 34, "speed_km_per_s": 3.6, "lifetime_ps": 32, "percent_of_heat": 1.4}, {"branch": 3, "at": "q = (1/5, 1/17, 0)", "equivalent_wavevectors": 4, "frequency_cm-1": 50, "speed_km_per_s": 5.5, "lifetime_ps": 13, "percent_of_heat": 1.3}], "heat_capacity_weighted_anharmonic_linewidth_percent_of_frequency": 3.4, "cubic_forces_at_classical_thermal_displacements_percent_of_harmonic": 16, "four_phonon_percent_of_heat_carrying_phonons_scattering": 10, "tunnelling_percent_of_conductivity": 8}, "structure": {"cell": {"a": 10.579, "b": 3.201, "c": 5.631, "beta": 105.48}, "sites": [["Hf", "2a", 0, 0, 0], ["Hf", "4i", 0.2272, 0, 0.7262], ["N", "4i", 0.1547, 0, 0.3401], ["N", "4i", 0.3799, 0, 0.1098]], "relaxed_in": "r²SCAN", "starting_structure": "a calculated one from the Open Quantum Materials Database"}, "ground_state": {"method": "r²SCAN", "program": "dft", "energy_above_hull_meV_per_atom": 0, "magnetic_order": "none"}, "notes_on_the_results": {"notes": ["The conductivity would be 11% higher without four-phonon scattering, and 1% lower in the relaxation-time approximation.", "Our own correction for the longest sound waves, which phono3py's mesh samples poorly, gives 10% of the conductivity.", "Tunnelling isn't calculated again for the mean values without four-phonon scattering, with one isotope of each element and in grains, but is held at 0.47 W/(m K).", "By the fitted force constants, the lowest optical mode at Γ is 85 cm⁻¹, moving the atoms mostly along b, with 99% of its kinetic energy on Hf (69% on Hf1 and 30% on Hf2); and the lowest mode of the waves that double the cell, at q = (1, 0, 1/2), is 53 cm⁻¹, with 95% of its kinetic energy on Hf (48% on Hf2 and 47% on Hf1).", "A separate calculation of its harmonic spectrum, by frozen waves, found no imaginary mode at its own wavevectors."]}, "run_times": {"this_property": ["Drawing of randomly displaced supercells: 2 s on 4 vCPUs (AMD EPYC).", "r²SCAN single point, 180 runs: from 10 s (21 atoms, 18 k-points) to 46 s (35 atoms, 15 k-points) on 4 vCPUs (AMD EPYC), summing to 78 min.", "r²SCAN single point, 30 runs: from 12 s (21 atoms, 60 k-points) to 30 s (35 atoms, 36 k-points) on 16 vCPUs (AMD EPYC), summing to 8.1 min.", "r²SCAN DFPT permittivity and Born charges with their ground state (7 atoms, 240 k-points, further k-points of its own for the field's response): 51 s on 16 vCPUs (AMD EPYC).", "phono3py and FourPhonon, phonon Boltzmann transport with three-phonon scattering and randomly sampled four-phonon processes, after a fit of force constants to given forces (7 atoms, 1,530 three-phonon q-points): 4.8 min on 16 vCPUs (AMD EPYC).", "Together these used 8.8 vCPU-hours."]}}